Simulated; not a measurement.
{"formula": "Ba2Y3Si2O8F5", "space_group": "Pba2", "property": "surface energy and band edges", "of": {"face": "(0 4 1)", "terminations": ["YF (out of BaYOF2), with OF at 0.18 Å and F at 0.95 Å beneath it as cut", "O, with O at 0.29 Å, BaOF (out of BaYOF2) at 0.69 Å and Si at 0.98 Å beneath it as cut"]}, "method": {"name": "r²SCAN on a slab", "program": "dft"}, "notes": ["The cut isn't flat, but goes round some atoms.", "The slab's two sides differ, so its energy and stress are their means, and any pair of numbers is in the order of the terminations.", "The slab is bare and stoichiometric. A learned potential (PET-OMat) chose its cut.", "The remaining notes are on the crystal's structure and ground state.", "The gap in r²SCAN is typically 20 to 30% too narrow, by our tests."], "caution": "Some of these results are doubtful; see the notes after them.", "structure": {"cell": {"a": 8.874, "b": 12.647, "c": 5.095}, "sites": [["Ba", "4c", 0.1414, 0.2945, 0], ["Y", "2a", 0, 0, 0.0042], ["Y", "4c", 0.1781, 0.5609, 0.444], ["Si", "4c", 0.0766, 0.8429, 0.4386], ["O", "4c", 0.0825, 0.8581, 0.7536], ["O", "4c", 0.0885, 0.1264, 0.3176], ["O", "4c", 0.1222, 0.7259, 0.3339], ["O", "4c", 0.1873, 0.9259, 0.2804], ["F", "2b", 0, 0.5, 0.1551], ["F", "4c", 0.0622, 0.4102, 0.6093], ["F", "4c", 0.2273, 0.0779, 0.8436]], "relaxed_in": "r²SCAN", "starting_structure": "a measured one from the Crystallography Open Database", "slab": {"atoms": 240, "thickness_A": 16.1, "surface_cell": {"a": 8.87, "b": 23.98, "gamma": 90.0}}}, "values": {"mean_surface_energy_J_per_m2": null, "ionisation_energy_eV": null, "electron_affinity_eV": null}, "ground_state": {"method": "r²SCAN", "program": "dft", "energy_above_hull_meV_per_atom": 3, "magnetic_order": "none"}, "notes_on_the_results": {"notes": ["As cut, the slab has an electric field inside, from a polar cut or from charge that passes between its sides, and it wasn't relaxed. Another termination of this face needn't have one. Such a field tilts a slab's levels, and makes its energy depend on its thickness. So its figures are unreliable, and none is given as a value.", "The cut breaks 7.5 Y–O (2.22 to 2.39 Å), 5.6 Ba–F (2.57 to 2.99 Å) and 5.6 Ba–O (2.67 to 3.04 Å) bonds per nm², for the two new faces together."], "on_the_method": {"known_error": "None applies, since it gives no value."}}, "run_times": {"this_property": ["The learned potential PET-OMat, first guess at the structure, which DFT may not use (40 atoms): 8 s on 4 vCPUs (AMD EPYC).", "The learned potential PET-OMat, screening and relaxations of candidate slabs, 5 runs: from 11 s (at most 128 atoms) to 18 min (at most 128 atoms, 12 faces) on 16 vCPUs (AMD EPYC), summing to 31 min.", "r²SCAN relaxation in a fixed cell, 4 runs (8 k-points, cell with vacuum): from 40 s (40 atoms, 9 steps) to 1.9 min (120 atoms, 8 steps) on 16 vCPUs (AMD EPYC), summing to 4.9 min.", "r²SCAN single point, 11 runs: from 17 s (80 atoms, 3 k-points, cell with vacuum) to 9.6 min (120 atoms, 44 k-points, cell with vacuum) on 16 vCPUs (AMD EPYC), summing to 29 min.", "r²SCAN single point, 3 runs (40 atoms): from 34 s (24 k-points) to 46 s (32 k-points) on 4 vCPUs (AMD EPYC), summing to 2.0 min.", "r²SCAN single point (240 atoms, 21 k-points, cell with vacuum): 9.0 min on 32 vCPUs (AMD EPYC).", "r²SCAN single point with band energies, 2 runs (cell with vacuum): 1.9 min (80 atoms, 12 k-points, bands at 29 k-points) and 3.3 min (120 atoms, 8 k-points, bands at 22 k-points) on 16 vCPUs (AMD EPYC).", "r²SCAN single point with band energies, 2 runs (40 atoms, bands at 1 k-point): 35 s (16 k-points) and 38 s (18 k-points) on 4 vCPUs (AMD EPYC).", "HSE06 single point with band energies (40 atoms, 18 k-points, bands at 3 k-points): 61 s on 32 vCPUs (AMD EPYC).", "HSE06 single point (80 atoms, 3 k-points, cell with vacuum): 85 s on 16 vCPUs (AMD EPYC).", "Together these used 25 vCPU-hours.", "These runs were for 4 cuts of its faces together."]}}